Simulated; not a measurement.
{"formula": "Cu2AuZn3", "space_group": "Cmmm", "property": "Bader charges", "method": {"name": "r²SCAN, with Bader's analysis of the density", "program": "our DFT code", "known_error": "In our tests on over 100 crystals, our DFT code's and VASP's mean charges of an element differed by 0.01 e in the median, and by about 0.3 e at most, in perchlorates, where our DFT code's match a calculation with all the electrons."}, "notes": ["Sites are numbered by element in the order of the structure's list, and are given only where an element's atoms differ by 0.05 e or more.", "A Bader charge is not an oxidation state: in a salt it's usually smaller, and in an alloy it also counts how the atoms share the space.", "Our own script averages the atoms' charges, and gives any maximum of the density on a bond between two like atoms of a non-metal or metalloid to those atoms.", "Electrons between the atoms, as in an electride, count as an atom's unless the density has a maximum there.", "The values leave out spin–orbit coupling."], "values": {"mean_charges_e": {"Cu": -0.06, "Au": -0.81, "Zn": 0.31}, "charges_of_unlike_sites_e": {"Zn1": 0.41, "Zn2": 0.26}, "mean_basin_volumes_Å3": {"Cu": 12.7, "Au": 19.7, "Zn": 12.1}}, "structure": {"cell": {"a": 3.918, "b": 11.731, "c": 3.545}, "sites": [["Cu", "4i", 0, 0.3294, 0], ["Au", "2a", 0, 0, 0], ["Zn", "2c", 0.5, 0, 0.5], ["Zn", "4j", 0, 0.1739, 0.5]], "relaxed_in": "r²SCAN", "starting_structure": "a calculated one from the Alexandria database"}, "ground_state": {"method": "r²SCAN", "program": "our DFT code", "energy_above_hull_meV_per_atom": 12, "magnetic_order": "none"}, "run_times": {"this_property": ["Our DFT code, r²SCAN single point with Bader charges (6 atoms, 1,080 k-points): 25 s on 4 vCPUs (AMD EPYC)."]}}